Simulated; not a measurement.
{"material": "amorphous SiO₂/largely crystalline HfO₂ with an oxide layer of Ho", "family": "dipole layers between amorphous silica and largely crystalline hafnia", "design": {"dopant": "Ho", "codopant": null, "share": 50}, "added_cations_1e14_per_cm2": {"Ho": 7.26}, "method": "Learned potentials made this structure. NEP89 quenched the two films, and PET-MAD relaxed them, and then, with every mass set to 25 u, melted the middle of the stack at 5000 K, held it at 3200 K for 4.5 ps, cooled it to 1400 K in 9 ps and then to 100 K, and relaxed it. r²SCAN in our DFT code at 500 eV (PAW, Γ point, dipole correction) then relaxed it for up to 12 steps, towards 0.12 eV/Å. Atoms tagged 0 stayed where the potentials put them, and those tagged 2 moved as one body. The undoped stacks' and crystalline oxides' values were calculated beforehand in our DFT code, with the same PAW files. A threshold shift is the vacuum step of a blank, which is the same stack with a layer of HfO₂, less this stack's. The learned potential is poor for open 4f shells, so it melted Y in place of Ho, and only the DFT relaxation tells the two apart. There Ho is trivalent, with its 4f electrons held in the core, so their levels are left out of the gap.", "check_against_measurements": "This method missed its check: for six elements, differences between mean shifts were 0.32 V off, where 0.25 was allowed and predicting no change gives 0.44. That supports a large change's direction, and not its size. The other quantities are unchecked. No measured shift was compared for Ho.", "limits": "There is no silicon channel, gate metal or fixed charge, and the layer was put at the interface by hand. The potentials have no explicit long-range electrostatics. PET-MAD's energies favour large dipoles more than r²SCAN's do, so it probably exaggerates differences between layers. The slab's free faces can set its gap. The melt's height is fixed by an assumed volume for each oxide, which the added thickness mostly repeats.", "note": "This is one small glass. Its step scatters from glass to glass by 0.6 to 1.2 V, depending on the layer, so only the mean of many is a prediction. A state's shares are as our DFT code divides it among the atoms, and another division would give other shares.", "caution": "Some of these results are doubtful; see the notes after them.", "zero_of_the_shifts": "The blank only adds HfO₂ to HfO₂, which should shift nothing, yet its vacuum step lies 0.26 ± 0.05 V from that of the stack with no layer, for an unknown cause. So the zero of these shifts is unsure by about that much, and those from the blank were mostly more negative than the measured ones.", "threshold_shift_of_all_cells_V": {"mean": -0.288, "standard_error": 0.065, "cells": 128, "mean_from_the_stack_with_no_layer": -0.023}, "r2SCAN": {"vacuum_step_hafnia_less_silica_eV": -1.2, "slab_gap_eV": 4.333, "highest_filled_state_shares": {"O": 0.94, "Si": 0.0, "Hf": 0.06, "Ho": 0.0}, "lowest_empty_state_shares": {"O": 0.41, "Si": 0.0, "Hf": 0.58, "Ho": 0.01}, "threshold_shift_V": -0.151, "largest_force_left_eV_per_angstrom": 0.104, "dopants": {"Ho": {"effective_coordination_number": 5.61, "oxygen_bond_angstrom": 2.265, "share_of_its_oxygens_on_Si": 0.49, "share_of_its_oxygens_on_Hf": 0.54}}, "Si_O_Si_bridges": 42, "oxygens_on_one_Si": 12, "O_O_bonds": 0}, "structure_from_the_learned_potentials": {"cell_angstrom": [10.5, 10.5, 29.0], "elements": "O O O O Si O O Si O Si O Si O O O O O Si Si O O Si Si Si O Si O O O Si O O O Si Si O O O Si O Si O O Si O Si O O Si O O O O O Si O O O O O O Si O Si Si O O O Si O O Si O O Hf O O O O O Hf O Hf Hf O O O Hf Hf O Hf Hf O O Hf Hf O O O O O O O O O Hf O O Hf Hf O O O O O O O Hf O O O Hf Hf Hf O Hf Hf O O O Hf O O O Hf O O O Hf O Hf O Hf O O O Ho Ho Ho O O Ho Ho O Ho O O O Ho O O O Ho O", "tags": "11101010110011101010101001111111010100000111000000000001100111001111000111221212221211212222211111112212122121221211212111211122221221122111212211111111111111111111", "positions_angstrom": [[1.723, 5.996, 13.937], [7.911, 8.299, 9.889], [0.555, 1.813, 9.856], [5.884, 2.443, 5.622], [9.861, 2.453, 10.727], [0.564, 1.267, 5.537], [6.555, 2.43, 12.241], [8.22, 1.629, 8.422], [8.729, 5.97, 9.489], [4.386, 5.102, 10.44], [4.979, 0.571, 7.388], [3.121, 4.092, 7.805], [4.211, 1.448, 12.082], [0.896, 9.231, 9.982], [1.468, 8.082, 12.458], [8.508, 2.124, 5.383], [9.687, 9.036, 11.878], [9.2, 8.319, 6.0], [1.622, 7.997, 9.159], [8.0, 7.351, 5.394], [5.677, 1.088, 9.902], [5.835, 0.018, 8.641], [8.035, 8.815, 11.448], [1.862, 1.843, 8.9], [3.276, 1.653, 5.754], [4.554, 7.711, 9.166], [8.493, 2.097, 9.928], [3.285, 4.848, 9.24], [7.49, 7.703, 12.548], [2.067, 7.636, 14.002], [9.813, 6.133, 12.089], [1.146, 6.602, 9.772], [7.012, 6.582, 7.671], [9.002, 5.33, 10.945], [3.934, 6.487, 6.292], [3.158, 8.247, 9.739], [9.583, 1.3, 7.619], [5.411, 6.386, 5.598], [4.66, 1.943, 6.572], [0.157, 7.94, 5.35], [6.974, 6.236, 6.069], [10.095, 4.089, 10.696], [3.009, 1.657, 9.992], [7.042, 3.924, 12.828], [1.915, 0.639, 7.808], [9.534, 1.0, 6.016], [1.792, 3.168, 7.937], [2.84, 7.321, 5.433], [8.152, 7.243, 8.631], [7.395, 0.229, 8.234], [2.162, 9.77, 5.547], [4.149, 7.168, 7.734], [7.429, 4.682, 5.751], [3.195, 5.057, 6.517], [1.643, 8.293, 5.93], [5.126, 3.653, 10.591], [5.24, 6.468, 10.0], [9.048, 9.944, 5.748], [7.467, 2.858, 7.664], [7.354, 10.198, 11.842], [3.649, 5.557, 11.781], [5.367, 2.114, 11.112], [4.41, 3.12, 7.661], [1.981, 0.748, 6.162], [2.655, 1.527, 11.59], [9.72, 1.918, 12.217], [5.52, 9.0, 9.02], [1.676, 0.207, 12.053], [7.337, 3.072, 6.056], [9.196, 7.953, 7.602], [1.437, 8.235, 7.527], [0.804, 9.314, 11.587], [1.692, 3.941, 17.563], [0.454, 8.844, 19.928], [2.203, 0.493, 23.222], [0.451, 6.891, 23.646], [9.046, 6.102, 15.532], [2.207, 9.74, 21.638], [7.235, 0.404, 18.948], [5.704, 9.747, 21.634], [9.202, 0.494, 23.22], [5.704, 7.22, 21.835], [9.041, 9.781, 19.477], [5.703, 0.497, 23.218], [8.229, 8.558, 15.402], [9.342, 3.362, 17.614], [5.703, 1.97, 21.828], [4.038, 7.201, 17.954], [7.455, 8.334, 22.118], [7.454, 4.451, 23.591], [5.703, 5.746, 23.223], [0.455, 3.079, 22.12], [3.955, 4.45, 23.594], [4.286, 0.349, 19.304], [7.606, 1.971, 17.583], [7.578, 7.324, 16.854], [0.86, 1.179, 16.122], [9.518, 0.827, 18.168], [2.653, 6.276, 19.033], [3.335, 6.101, 16.394], [0.454, 4.449, 23.591], [9.204, 7.215, 21.825], [7.228, 3.621, 16.259], [7.457, 6.894, 23.645], [3.506, 3.567, 15.185], [7.454, 3.083, 22.117], [2.204, 7.212, 21.832], [9.266, 8.578, 17.849], [3.952, 8.332, 22.122], [9.181, 4.58, 19.392], [7.454, 9.701, 23.593], [0.452, 9.699, 23.588], [2.492, 8.653, 17.888], [2.204, 1.962, 21.83], [7.928, 1.036, 15.883], [5.883, 8.287, 17.829], [3.952, 6.892, 23.65], [5.583, 3.961, 19.412], [9.205, 1.965, 21.83], [0.272, 5.769, 19.612], [0.357, 3.24, 19.896], [0.631, 2.118, 17.834], [3.953, 3.083, 22.12], [8.982, 4.179, 15.592], [5.26, 5.491, 18.25], [2.589, 9.905, 19.5], [2.203, 5.743, 23.223], [5.703, 4.498, 21.636], [3.953, 1.642, 23.646], [3.955, 9.7, 23.595], [2.097, 4.705, 15.598], [7.452, 1.644, 23.643], [9.201, 9.743, 21.635], [9.862, 0.128, 14.075], [5.776, 9.581, 19.462], [9.204, 4.492, 21.634], [0.454, 1.64, 23.649], [3.762, 3.457, 19.998], [2.006, 4.513, 19.538], [4.107, 8.333, 19.97], [9.203, 5.745, 23.217], [7.517, 3.404, 19.907], [0.454, 8.328, 22.117], [2.206, 4.491, 21.638], [5.93, 4.765, 13.618], [8.325, 5.934, 18.22], [1.465, 5.461, 11.597], [0.676, 7.422, 18.328], [5.284, 4.486, 16.1], [5.698, 2.7, 17.938], [7.618, 4.751, 11.557], [5.539, 6.934, 13.558], [0.792, 1.727, 13.935], [0.364, 3.668, 15.011], [8.025, 0.998, 13.431], [3.644, 7.898, 14.029], [1.624, 0.997, 19.016], [6.154, 6.552, 15.648], [9.49, 7.559, 13.869], [8.238, 3.439, 13.822], [1.924, 2.79, 12.253], [0.913, 8.23, 15.003], [9.694, 10.125, 16.14], [7.536, 8.562, 20.059]]}, "structure_after_r2SCAN": {"cell_angstrom": [10.5, 10.5, 29.0], "elements": "O O O O Si O O Si O Si O Si O O O O O Si Si O O Si Si Si O Si O O O Si O O O Si Si O O O Si O Si O O Si O Si O O Si O O O O O Si O O O O O O Si O Si Si O O O Si O O Si O O Hf O O O O O Hf O Hf Hf O O O Hf Hf O Hf Hf O O Hf Hf O O O O O O O O O Hf O O Hf Hf O O O O O O O Hf O O O Hf Hf Hf O Hf Hf O O O Hf O O O Hf O O O Hf O Hf O Hf O O O Ho Ho Ho O O Ho Ho O Ho O O O Ho O O O Ho O", "tags": "11101010110011101010101001111111010100000111000000000001100111001111000111221212221211212222211111112212122121221211212111211122221221122111212211111111111111111111", "positions_angstrom": [[1.715, 6.007, 13.699], [7.807, 8.298, 9.812], [0.563, 1.762, 9.831], [5.884, 2.443, 5.622], [9.883, 2.453, 10.665], [0.564, 1.267, 5.537], [6.611, 2.396, 12.149], [8.22, 1.629, 8.422], [8.819, 5.995, 9.418], [4.419, 5.104, 10.414], [4.979, 0.571, 7.388], [3.121, 4.092, 7.805], [4.224, 1.486, 12.054], [0.934, 9.265, 9.966], [1.27, 8.257, 12.576], [8.508, 2.124, 5.383], [9.6, 9.049, 11.658], [9.2, 8.319, 6.0], [1.631, 8.006, 9.166], [8.0, 7.351, 5.394], [5.673, 1.087, 9.882], [5.835, 0.018, 8.641], [7.95, 8.808, 11.354], [1.862, 1.843, 8.9], [3.276, 1.653, 5.754], [4.556, 7.716, 9.16], [8.491, 2.096, 9.922], [3.283, 4.844, 9.25], [7.463, 7.643, 12.402], [2.048, 7.623, 13.954], [9.866, 6.09, 12.005], [1.175, 6.61, 9.787], [7.012, 6.582, 7.671], [9.054, 5.32, 10.852], [3.934, 6.487, 6.292], [3.169, 8.241, 9.754], [9.583, 1.3, 7.619], [5.411, 6.386, 5.598], [4.66, 1.943, 6.572], [0.157, 7.94, 5.35], [6.974, 6.236, 6.069], [10.136, 4.07, 10.591], [3.058, 1.701, 9.932], [7.101, 3.913, 12.649], [1.915, 0.639, 7.808], [9.534, 1.0, 6.016], [1.792, 3.168, 7.937], [2.84, 7.321, 5.433], [8.152, 7.243, 8.631], [7.395, 0.229, 8.234], [2.162, 9.77, 5.547], [4.149, 7.168, 7.734], [7.429, 4.682, 5.751], [3.195, 5.057, 6.517], [1.643, 8.293, 5.93], [5.155, 3.659, 10.555], [5.264, 6.474, 9.98], [9.048, 9.944, 5.748], [7.467, 2.858, 7.664], [7.263, 10.175, 11.774], [3.707, 5.58, 11.765], [5.386, 2.119, 11.076], [4.41, 3.12, 7.661], [1.981, 0.748, 6.162], [2.697, 1.588, 11.516], [9.774, 1.887, 12.138], [5.495, 9.012, 9.009], [1.71, 0.28, 11.96], [7.337, 3.072, 6.056], [9.196, 7.953, 7.602], [1.437, 8.235, 7.527], [0.728, 9.417, 11.556], [1.889, 3.82, 17.164], [0.595, 8.76, 19.404], [2.327, 0.442, 22.734], [0.575, 6.84, 23.158], [9.08, 6.154, 15.218], [2.331, 9.688, 21.15], [7.341, 0.36, 18.508], [5.828, 9.696, 21.147], [9.326, 0.443, 22.732], [5.828, 7.169, 21.347], [9.169, 9.691, 19.042], [5.827, 0.445, 22.731], [8.234, 8.624, 15.066], [9.483, 3.359, 17.24], [5.827, 1.919, 21.341], [4.18, 7.19, 17.45], [7.578, 8.282, 21.63], [7.578, 4.4, 23.104], [5.827, 5.695, 22.735], [0.579, 3.028, 21.632], [4.079, 4.399, 23.107], [4.375, 0.318, 18.841], [7.706, 1.998, 17.267], [7.621, 7.32, 16.476], [0.956, 1.082, 15.826], [9.617, 0.808, 17.828], [2.749, 6.311, 18.517], [3.422, 6.016, 15.95], [0.578, 4.398, 23.104], [9.328, 7.164, 21.338], [7.337, 3.633, 15.936], [7.581, 6.842, 23.157], [3.614, 3.464, 14.796], [7.578, 3.032, 21.63], [2.328, 7.161, 21.344], [9.358, 8.501, 17.421], [4.076, 8.28, 21.634], [9.279, 4.596, 18.951], [7.578, 9.65, 23.105], [0.576, 9.648, 23.101], [2.679, 8.672, 17.366], [2.328, 1.911, 21.343], [8.099, 1.068, 15.546], [5.973, 8.312, 17.381], [4.075, 6.841, 23.162], [5.696, 3.953, 18.96], [9.329, 1.914, 21.343], [0.376, 5.758, 18.897], [0.498, 3.255, 19.46], [0.742, 2.071, 17.521], [4.077, 3.031, 21.632], [9.084, 4.23, 15.307], [5.33, 5.469, 17.808], [2.706, 9.838, 19.027], [2.327, 5.691, 22.736], [5.827, 4.447, 21.149], [4.077, 1.591, 23.158], [4.079, 9.649, 23.107], [2.209, 4.586, 15.243], [7.576, 1.592, 23.156], [9.325, 9.692, 21.147], [9.998, -0.052, 13.77], [5.876, 9.578, 19.005], [9.328, 4.441, 21.146], [0.577, 1.589, 23.162], [3.881, 3.462, 19.522], [2.133, 4.557, 19.066], [4.229, 8.282, 19.496], [9.327, 5.694, 22.73], [7.638, 3.296, 19.4], [0.578, 8.277, 21.629], [2.33, 4.44, 21.151], [5.972, 4.737, 13.419], [8.253, 5.855, 17.841], [1.504, 5.343, 11.516], [0.866, 7.453, 17.648], [5.37, 4.422, 15.721], [5.765, 2.669, 17.509], [7.639, 4.726, 11.356], [5.459, 6.898, 13.297], [0.846, 1.666, 13.75], [0.429, 3.62, 14.71], [8.106, 0.954, 13.272], [3.608, 7.931, 13.862], [1.686, 0.934, 18.703], [6.139, 6.556, 15.326], [9.537, 7.632, 13.626], [8.345, 3.474, 13.574], [1.946, 2.881, 12.103], [0.943, 8.038, 15.116], [9.755, 10.092, 15.851], [7.636, 8.509, 19.587]]}, "notes_on_the_results": {"known_limit": "Where our DFT code holds a lanthanide's 4f shell in the core, it uses pslibrary's PAW files with an added f projector. That projector was set by agreement with VASP, so a repeat in VASP isn't wholly independent. "}, "run_times": ["melt and quench of 2 cells with the learned potential PET-MAD, 64 runs (164 atoms): 2,412 to 5,199 s each on 4 vCPUs (AMD EPYC, Intel Xeon).", "r²SCAN relaxation in our DFT code, 128 runs (164 atoms): 117 to 1,041 s each on 16 vCPUs (AMD EPYC, Intel Xeon).", "HSE06 single point in our DFT code, 4 runs (164 atoms): 493 to 879 s each on 16 vCPUs (AMD EPYC, Intel Xeon)."]}